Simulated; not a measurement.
{"formula": "CaMnGe2O6", "space_group": "C2/c", "property": "effective masses", "method": {"name": "r²SCAN+U without spin–orbit coupling or phonons, as the bare bands' conductivity masses, averaged over each edge's carriers at 300 K", "program": "The DFT code and BoltzTraP2 26.3.1"}, "notes": ["A carrier's mass is the harmonic mean over directions.", "The distance to the next band is the least at one k-point, among the states within 0.1 eV of the edge.", "The moments are held in their order, which a real crystal may have lost at 300 K. Another order, even of nearly the same energy, can halve or double a heavy mass.", "Values are capped at 50 mₑ. A heavier mass is only rough, and the interpolation's noise can make it far too light.", "These masses can depend strongly on the U, and with the same U two codes differed by a quarter in one of our tests. Real carriers in such a crystal may hop as small polarons, which are left out.", "Coordinates of k are in the reciprocal axes of the conventional cell.", "The remaining notes are on the crystal's structure and ground state.", "In our tests on oxides of divalent Mn or Ni, the gap in r²SCAN with a U was mostly too narrow, by up to 1.8 eV.", "r²SCAN+U can choose the wrong magnetic order, or give one to a crystal that really has none."], "caution": "Some of these results are doubtful; see the notes after them.", "values": {"electron_mass_mₑ": 0.4, "electron_masses_by_direction_mₑ": {"at 2° from c": 0.38, "at 2° from the normal to the bc plane": 0.4, "along b": 0.43}, "electron_density_of_states_mass_mₑ": 0.4, "effective_density_of_conduction_states_at_300_K_per_cm3": 6.3e+18, "conduction_bottom_at": "Γ", "distance_to_the_next_conduction_band_of_its_spin_eV": 1.84, "hole_mass_mₑ": 3.7, "hole_masses_by_direction_mₑ": {"along a": 2.4, "along b": 2.6, "normal to the ab plane": "over 50"}, "hole_density_of_states_mass_mₑ": 5.8, "effective_density_of_valence_states_at_300_K_per_cm3": 3.5e+20, "valence_top_at": "zone-boundary point k = (1, 0, 0)", "distance_to_the_next_valence_band_of_its_spin_eV": 0.06}, "structure": {"cell": {"a": 10.294, "b": 9.107, "c": 5.465, "beta": 104.16}, "sites": [["Ca", "4e", 0, 0.1938, 0.25], ["Mn", "4e", 0, 0.5909, 0.25], ["Ge", "8f", 0.2139, 0.098, 0.7667], ["O", "8f", 0.1133, 0.4033, 0.1426], ["O", "8f", 0.1338, 0.2569, 0.6477], ["O", "8f", 0.1432, 0.0324, 0.0171]], "relaxed_in": "r²SCAN+U (U = 1.7 eV on Mn)", "starting_structure": "a calculated one from the Materials Project"}, "ground_state": {"method": "r²SCAN+U", "program": "dft", "energy_above_hull_meV_per_atom": 0, "magnetic_order": "antiferromagnetic"}, "notes_on_the_results": {"notes": ["Holes, whose edge lies at the zone-boundary point k = (1, 0, 0): 2.41 mₑ along a, 2.58 along b and 110 normal to the ab plane, with a harmonic mean of 3.70. Their density-of-states mass, with all bands and valleys, is 5.75 mₑ. At the edge's own wavevector, the next band of its spin lies 0.14 eV lower. Among the states within 0.1 eV of the edge, that vertical distance falls to about 0.06 eV.", "The remaining notes are on the crystal's structure and ground state.", "The crystal's relaxation began in space group P2_1/c with 40 atoms in the primitive cell, and ended within 0.03 Å of the higher symmetry of space group C2/c."], "on_the_method": {"known_error": "We have no test on magnets or on bands as narrow as its holes', whose masses depend strongly on the functional and the U, and whose real carriers often hop as small polarons."}}, "run_times": {"this_property": ["r²SCAN+U single point with band energies, 7 runs (20 atoms, 144 k-points, spin-polarised): from 15 s (bands at 1 k-point) to 4.3 min (bands at 320 k-points) on 16 vCPUs, summing to 12 min.", "BoltzTraP2, band interpolation and Boltzmann transport (20 atoms, 6 bands, 479 irreducible k-points): 24 s on 4 vCPUs (Intel Xeon).", "Together these used 3.2 vCPU-hours."]}}